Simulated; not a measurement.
{"formula": "Zn5Te4Se", "space_group": "P3m1", "property": "electric field gradients and quadrupole couplings", "method": {"name": "r²SCAN+rVV10", "program": "dft", "known_error": "In our tests on 74 crystals, 83 quadrupole couplings of various elements lay typically 10% from the measured ones, and within 25% four times in five, though small ones can be far off."}, "notes": ["The gradients are for atoms at rest. Vzz is the tensor's principal value of largest size. A coupling is the size of eQVzz/h, for the isotope's tabulated quadrupole moment Q (Stone, IAEA, INDC(NDS)-0833, 2021). A site's number counts its element's sites in the structure's order.", "Spin–orbit coupling is left out, which can move the gradients at and beside Te. In our tests it moved some heavy elements' by next to nothing, and Bi's in Bi₂Se₃ by over half.", "The remaining notes are on the crystal's structure and ground state.", "Without spin–orbit coupling, a narrow gap in r²SCAN+rVV10 of a compound of Sb, Te, Hg or Tl can be too wide as well as too narrow.", "With spin–orbit coupling a gap in r²SCAN+rVV10 is usually too narrow, so it needn't be nearer the real one than the gap without."], "caution": "The crystal's structure or ground state is in some doubt; see the notes after the results.", "values": {"sites": {"Zn1": {"Vzz_1e21_V_per_m2": 0.22, "asymmetry": 0.0, "Vzz_axis": "along c (towards a neighbouring Te)", "isotope": "67Zn", "quadrupole_coupling_size_MHz": 0.659, "highest_NQR_line_MHz": 0.198}, "Zn2": {"Vzz_1e21_V_per_m2": -0.31, "asymmetry": 0.0, "Vzz_axis": "along c (towards a neighbouring Te)", "isotope": "67Zn", "quadrupole_coupling_size_MHz": 0.915, "highest_NQR_line_MHz": 0.274}, "Zn3": {"Vzz_1e21_V_per_m2": -0.3, "asymmetry": 0.0, "Vzz_axis": "along c (towards a neighbouring Te)", "isotope": "67Zn", "quadrupole_coupling_size_MHz": 0.881, "highest_NQR_line_MHz": 0.264}, "Zn4": {"Vzz_1e21_V_per_m2": 0.22, "asymmetry": 0.0, "Vzz_axis": "along c (towards a neighbouring Te)", "isotope": "67Zn", "quadrupole_coupling_size_MHz": 0.639, "highest_NQR_line_MHz": 0.192}, "Zn5": {"Vzz_1e21_V_per_m2": 0.2, "asymmetry": 0.0, "Vzz_axis": "along c (towards a neighbouring Te)", "isotope": "67Zn", "quadrupole_coupling_size_MHz": 0.604, "highest_NQR_line_MHz": 0.181}, "Zn6": {"Vzz_1e21_V_per_m2": -0.64, "asymmetry": 0.0, "Vzz_axis": "along c (towards a neighbouring Se)", "isotope": "67Zn", "quadrupole_coupling_size_MHz": 1.9, "highest_NQR_line_MHz": 0.57}, "Zn7": {"Vzz_1e21_V_per_m2": -0.6, "asymmetry": 0.0, "Vzz_axis": "along c (towards a neighbouring Se)", "isotope": "67Zn", "quadrupole_coupling_size_MHz": 1.78, "highest_NQR_line_MHz": 0.533}, "Zn8": {"Vzz_1e21_V_per_m2": 0.24, "asymmetry": 0.0, "Vzz_axis": "along c (towards a neighbouring Te)", "isotope": "67Zn", "quadrupole_coupling_size_MHz": 0.714, "highest_NQR_line_MHz": 0.214}, "Zn9": {"Vzz_1e21_V_per_m2": 0.21, "asymmetry": 0.0, "Vzz_axis": "along c (towards a neighbouring Te)", "isotope": "67Zn", "quadrupole_coupling_size_MHz": 0.61, "highest_NQR_line_MHz": 0.183}, "Zn10": {"Vzz_1e21_V_per_m2": 0.199, "asymmetry": 0.0, "Vzz_axis": "along c (towards a neighbouring Te)", "isotope": "67Zn", "quadrupole_coupling_size_MHz": 0.587, "highest_NQR_line_MHz": 0.176}, "Te1": {"Vzz_1e21_V_per_m2": 4.31, "asymmetry": 0.0}, "Te2": {"Vzz_1e21_V_per_m2": 4.06, "asymmetry": 0.0}, "Te3": {"Vzz_1e21_V_per_m2": 3.72, "asymmetry": 0.0}, "Te4": {"Vzz_1e21_V_per_m2": 3.93, "asymmetry": 0.0}, "Te5": {"Vzz_1e21_V_per_m2": 3.94, "asymmetry": 0.0}, "Te6": {"Vzz_1e21_V_per_m2": 3.92, "asymmetry": 0.0}, "Te7": {"Vzz_1e21_V_per_m2": 3.92, "asymmetry": 0.0}, "Te8": {"Vzz_1e21_V_per_m2": 3.94, "asymmetry": 0.0}, "Se1": {"Vzz_1e21_V_per_m2": -4.74, "asymmetry": 0.0}, "Se2": {"Vzz_1e21_V_per_m2": -4.74, "asymmetry": 0.0}}}, "structure": {"cell": {"a": 4.231, "c": 34.802}, "sites": [["Zn", "1a", 0, 0, 0], ["Zn", "1a", 0, 0, 0.193], ["Zn", "1a", 0, 0, 0.3863], ["Zn", "1a", 0, 0, 0.5911], ["Zn", "1a", 0, 0, 0.7955], ["Zn", "1b", "1/3", "2/3", 0.1024], ["Zn", "1b", "1/3", "2/3", 0.2957], ["Zn", "1b", "1/3", "2/3", 0.4888], ["Zn", "1b", "1/3", "2/3", 0.6933], ["Zn", "1b", "1/3", "2/3", 0.8978], ["Te", "1a", 0, 0, 0.0756], ["Te", "1a", 0, 0, 0.2689], ["Te", "1a", 0, 0, 0.4622], ["Te", "1a", 0, 0, 0.6666], ["Te", "1a", 0, 0, 0.8711], ["Te", "1b", "1/3", "2/3", 0.5644], ["Te", "1b", "1/3", "2/3", 0.7689], ["Te", "1b", "1/3", "2/3", 0.9733], ["Se", "1b", "1/3", "2/3", 0.1728], ["Se", "1b", "1/3", "2/3", 0.3661]], "relaxed_in": "r²SCAN+rVV10", "starting_structure": "a calculated one from the Alexandria database"}, "ground_state": {"method": "r²SCAN+rVV10", "program": "dft", "energy_above_hull_meV_per_atom": 23, "magnetic_order": "none"}, "notes_on_the_results": {"notes": ["The remaining notes are on the crystal's structure and ground state.", "The ground state's band edges weren't searched for again with spin–orbit coupling, so its gap with that may be too wide."]}, "run_times": {"this_property": ["r²SCAN+rVV10 single point with electric field gradients (20 atoms, 144 k-points): 27 s on 16 vCPUs (AMD EPYC)."]}}